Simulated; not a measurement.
{"property": "local vibrational modes of a defect", "host": "bulk 2H-MoS₂", "formula": "MoS2", "defect": "F on a site of S paired with O on a site of S", "symbol": "F_S–O_S", "charge": "+1", "space_group_of_the_host": "P6_3/mmc", "series": ["Local modes of O on a site of S paired with another defect, in bulk 2H-MoS₂", "Local modes of F_S–O_S in bulk 2H-MoS₂, by charge", "Local modes of F_S–O_S(+1) across hosts"], "method": "Every value is calculated by DFT, and not measured, in the plane-wave PAW program VASP 6.6.1, and is in the meta-GGA r²SCAN unless it's under another method's name. The cell has 72 sites, on the measured lattice (Physical Review B 65, 0921051, 2002), with one mean-value k-point, a cutoff of 500 eV and the PAW files F_GW_new, Mo_sv_GW, O_GW_new and S_GW. Its charge has a uniform background, and its forces no correction for that. Each run began with a rough one in PBEsol, from neutral atoms, whose mismatch in charge can set off a BRMIX warning there. The form and spin that it starts from were the lowest at this charge in HSE06, in a search of many sites, shapes and spins in our DFT code, on an earlier build, in which this charge is stable for some Fermi levels. That leaves out states whose carrier spreads into the host's bands. Such a search misses a lower form in about 4% of cases. r²SCAN relaxed that start, and moved each light atom (O#2 and F#1) by ±0.02 Å along three axes. The other force constants began as the perfect supercell's in r²SCAN, with guessed springs for new bonds. Those that a local mode needs were then calculated, by further moves along it, until at least 95% of it lay along calculated moves. That analysis is by our own code. To compare methods, the screened hybrid HSE06 and the GGAs PBEsol and RPBE were each set to relax the defect in that cell, and to move it there along the highest of those modes, up to three (only the highest of a degenerate set), allowing for a small change in their shape. All keep that one lattice. Each method's own would change its values. There is no dispersion term, spin–orbit coupling, temperature or zero-point expansion of the lattice.", "lab_check": "For modes of heavier atoms, r²SCAN passed a check against 45 measured lines in semiconductors, with none in an oxide. It found no mode for one. Its harmonic values of the rest were 2.0% off on average and 9% at worst, and its changes between defects in one host were 8% off, with the right sign in 269 of the 270 that were over 3%. HSE06 was about 2% off, and PBEsol and RPBE 3 to 4% too low. Over both H and heavier atoms, 45 isotope shifts were 4.6% off. Most of the measured lines were read in abstracts, reviews and tables, and no mode in a gap of the host's bands was among them.", "known_error": "In 95 defects in oxides, nitrides and other crystals with wide gaps, a cell of about twice this size changed local modes by 0.5% on average and 2.6% at most, but for one that relaxed otherwise. A 2×2×2 k-mesh changed those of about 120 defects by 0.2% on average and 3% at most. Harder PAW files at 950 eV changed 115 defects' modes by 0.5% on average and 7% at most. Moving every atom changed three defects' by at most 0.2%. A mode near a band's edge can count as local in one cell and not in another, and one can be missed if it's weakly localised, above all in a gap, or if it lies mostly on a displaced neighbour. Under 1,000 cm⁻¹ HSE06's values, which come from its forces, are now and then rough. ", "definitions": "A local mode here lies outside the perfect crystal's phonon bands (over 1% above their top, or in a gap and 2.5% clear of them), and has at least 30% of its kinetic energy on the light atoms and their neighbours. The defect's other atoms may have modes of their own, which are given apart, and only where they were calculated and lie over 2% above the bands. The point group is that of the atoms within about 3 Å of the defect, to 0.05 Å. Modes that it makes degenerate are given as one, at their mean, since the cell's shape and its k-points can split them, and can lower the point group too. Wavenumbers are harmonic unless they're called anharmonic, and are for each element's commonest isotope. Whether a mode shows in infrared absorption or Raman scattering isn't calculated. A light atom's force constants and own wavenumbers are with every other atom held, along its three principal axes, and aren't lines of a spectrum. Its quartiles are those of the wavenumbers among which its kinetic energy along that axis is shared once all atoms move. Inside the host's bands these are rough, since they rest mostly on the perfect crystal's force constants, and are no sharp lines. A small v is a vacancy.", "structure_in_r²SCAN": {"shape": "One F lies on a 3-fold site of S, with 3 Mo at 2.21 Å and 1 O at 2.37 Å. One O lies 0.54 Å from a 3-fold site of S, with 3 Mo at 2.03 to 2.04 Å and 1 F at 2.37 Å. Those two atoms are 2.37 Å apart.", "point_group": "C3v", "atoms_Å": {"F#1": "0.000 0.000 0.000", "O#2": "0.000 -0.001 2.371", "Mo#3": "-0.002 -1.758 1.344", "Mo#4": "1.523 0.877 1.344", "Mo#5": "-1.524 0.876 1.344"}, "largest_force_left_eV/Å": 0.006}, "electrons_in_r²SCAN": {"net_spin_μB": 0, "least_gap_within_one_spin_at_the_k_point_eV": 1.0, "energies_of_other_net_spins_above_it_unrelaxed_eV": {"2 μB": 1.0}}, "top_of_the_host's_phonon_bands_in_r²SCAN": "476 cm⁻¹, from the force constants of a perfect cell of 120 sites. Those lack the long-range field of the longest longitudinal optical waves, which may lie higher, or in a gap. Without that field a gap among the optical bands can also close, and a mode in it then isn't listed.", "local_modes": [{"r²SCAN_wavenumber_cm⁻¹": 571, "degeneracy": 1, "lies": "20% above the host's phonon bands", "motion": "It's shared by F#1 and O#2.", "shares_of_its_kinetic_energy": {"O#2": 0.75, "F#1": 0.18, "Mo#3": 0.02}, "moves_for_a_longest_of_1": {"F#1": "0.00 0.00 -0.45", "O#2": "0.00 0.00 1.00", "Mo#3": "0.00 -0.05 -0.04", "Mo#4": "0.05 0.03 -0.04", "Mo#5": "-0.05 0.03 -0.04"}, "changes_of_bonds_with_those_moves": {"O#2–Mo#3": 0.57, "O#2–Mo#4": 0.57, "O#2–Mo#5": 0.57, "F#1–O#2": 1.45, "F#1–Mo#4": 0.3, "F#1–Mo#5": 0.3, "F#1–Mo#3": 0.29}, "direction_of_O#2's_move": "0° from the c axis", "isotopes_in_r²SCAN": [{"change": "¹⁸O in place of ¹⁶O at O#2", "wavenumber_cm⁻¹": 547, "shift_cm⁻¹": -24.0}], "by_method_cm⁻¹": {"r²SCAN": 571, "HSE06": 582, "PBEsol": 559, "RPBE": 538}, "methods'_range_as_%_of_their_mean": 7.7}, {"r²SCAN_wavenumber_cm⁻¹": 515, "degeneracy": 2, "split_in_this_cell_into_cm⁻¹": [516, 514], "lies": "8% above the host's phonon bands", "shares_of_its_kinetic_energy": {"O#2": 0.88, "Mo#3": 0.04, "Mo#4": 0.04, "Mo#5": 0.04}, "isotopes_in_r²SCAN": [{"change": "¹⁸O in place of ¹⁶O at O#2", "wavenumber_cm⁻¹": 489, "shift_cm⁻¹": -25.6}], "by_method_cm⁻¹": {"r²SCAN": 516, "HSE06": 522, "PBEsol": 508, "RPBE": 499}, "methods'_range_as_%_of_their_mean": 4.7}, {"r²SCAN_wavenumber_cm⁻¹": 258, "degeneracy": 1, "lies": "in the gap between the host's phonon bands, from 241 to 287 cm⁻¹", "motion": "It's mostly a motion of other atoms, with under a tenth of its kinetic energy on O#2 and F#1.", "shares_of_its_kinetic_energy": {"Mo#4": 0.21, "Mo#5": 0.2, "Mo#3": 0.17, "O#2": 0.02}, "moves_for_a_longest_of_1": {"F#1": "0.00 0.01 -0.07", "O#2": "0.00 0.00 0.83", "Mo#3": "0.02 0.92 -0.03", "Mo#4": "-0.89 -0.45 -0.02", "Mo#5": "0.89 -0.43 -0.02"}, "changes_of_bonds_with_those_moves": {"O#2–Mo#3": -0.36, "O#2–Mo#4": -0.43, "O#2–Mo#5": -0.42, "F#1–O#2": 0.9, "F#1–Mo#4": -0.77, "F#1–Mo#5": -0.76, "F#1–Mo#3": -0.7}, "isotopes_in_r²SCAN": [{"change": "¹⁸O in place of ¹⁶O at O#2", "wavenumber_cm⁻¹": 257, "shift_cm⁻¹": -0.4}], "by_method_cm⁻¹": {"r²SCAN": 258, "HSE06": 262, "PBEsol": 252, "RPBE": 250}, "methods'_range_as_%_of_their_mean": 5.0}], "light_atoms_in_r²SCAN": [{"atom": "O#2", "neighbours_Å": {"Mo#3": 2.035, "Mo#4": 2.036, "Mo#5": 2.037, "F#1": 2.371}, "principal_axes": [{"axis": "0.00 0.00 1.00", "force_constant_eV/Å²": 15.9, "own_wavenumber_cm⁻¹": 520, "quartiles_cm⁻¹": [570, 570, 570]}, {"axis": "1.00 0.03 0.00", "force_constant_eV/Å²": 14.2, "own_wavenumber_cm⁻¹": 492, "quartiles_cm⁻¹": [520, 520, 520]}, {"axis": "-0.03 1.00 0.00", "force_constant_eV/Å²": 14.1, "own_wavenumber_cm⁻¹": 490, "quartiles_cm⁻¹": [510, 510, 510]}]}, {"atom": "F#1", "neighbours_Å": {"Mo#4": 2.213, "Mo#5": 2.213, "Mo#3": 2.213, "O#2": 2.371}, "principal_axes": [{"axis": "0.00 0.00 1.00", "force_constant_eV/Å²": 12.8, "own_wavenumber_cm⁻¹": 428, "quartiles_cm⁻¹": [350, 420, 470]}, {"axis": "0.98 0.22 0.00", "force_constant_eV/Å²": 5.37, "own_wavenumber_cm⁻¹": 277, "quartiles_cm⁻¹": [280, 280, 290]}, {"axis": "-0.22 0.98 0.00", "force_constant_eV/Å²": 5.28, "own_wavenumber_cm⁻¹": 275, "quartiles_cm⁻¹": [280, 280, 290]}]}], "bonds_by_method_Å": {"mean from O#2 to Mo#3, Mo#4 and Mo#5": {"r²SCAN": 2.036, "HSE06": 2.028, "PBEsol": 2.032, "RPBE": 2.051}, "mean from F#1 to Mo#4, Mo#5 and Mo#3": {"r²SCAN": 2.213, "HSE06": 2.205, "PBEsol": 2.213, "RPBE": 2.239}}, "host_crystal": {"primitive_cell_Å": ["3.1690 0.0000 0.0000", "-1.5845 2.7444 0.0000", "0.0000 0.0000 12.3240"], "supercell_matrices": {"72 sites": [[2, 4, 0], [2, -2, 0], [-1, 0, -1]]}}, "run_times": ["r²SCAN relaxation, force constants and local modes, in VASP, in the small cell (72 atoms): 4,816 s on 16 vCPUs (AMD EPYC).", "HSE06 relaxation and displacements, in VASP, in the small cell (72 atoms): 4,097 s on 32 vCPUs (Intel Xeon).", "PBEsol relaxation and displacements, in VASP, in the small cell (72 atoms): 604 s on 16 vCPUs (AMD EPYC).", "RPBE relaxation and displacements, in VASP, in the small cell (72 atoms): 1,019 s on 16 vCPUs (AMD EPYC).", "r²SCAN single point at another spin, in VASP, in the small cell (72 atoms): 272 s on 16 vCPUs (AMD EPYC)."]}